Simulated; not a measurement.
{"formula": "InGaP2", "space_group": "P-4m2", "property": "Seebeck coefficient against doping and temperature", "of": {"carriers": "electrons"}, "method": {"name": "Boltzmann equation at a constant relaxation time, on HSE06's bands with spin–orbit coupling, as our own script fitted them to its levels and r²SCAN's", "program": "The DFT code and BoltzTraP2 26.3.1"}, "notes": ["BoltzTraP2 interpolated the bands from 245 k-points that symmetry leaves distinct, and misses further points near the edges by about 1 meV.", "Each mass is that of one parabolic band with as many electrons and the same conductivity or Seebeck coefficient.", "The values without an axis are for grains of all orientations side by side.", "While one sign of carrier conducts, the coefficient depends on how the relaxation time changes with energy, and not on its length. The second set of values has scattering in proportion to the density of states, which in doped crystals missed measurements by more, nearly always falling short, and sometimes had the wrong sign.", "Doping only moves the Fermi level in the static crystal's bands, which is crude at 10²¹ per cm³. Phonon drag and polarons are left out, and whether the crystal can be so doped or so heated isn't calculated.", "The remaining notes are on the crystal's structure and ground state.", "The gap in r²SCAN is typically 20 to 30% too narrow, by our tests."], "caution": "Some of these results are doubtful; see the notes after them.", "structure": {"cell": {"a": 4.002, "c": 5.718}, "sites": [["In", "1a", 0, 0, 0], ["Ga", "1c", 0.5, 0.5, 0.5], ["P", "2g", 0, 0.5, 0.2714]], "relaxed_in": "r²SCAN", "starting_structure": "an ordered model of a disordered alloy, made by putting other elements into a structure from the Materials Project or the Crystallography Open Database and relaxing it with the learned potential PET-OMat"}, "values": {"net_doping_per_cm3": [1e+18, 1e+19, 1e+20, 1e+21], "seebeck_coefficient_microvolt_per_K": {"300 K": [-226, -89, -57, null], "600 K": [-352, -193, -113, null], "900 K": [-468, -290, -173, null]}, "seebeck_coefficient_with_scattering_by_density_of_states_microvolt_per_K": {"300 K": [-173, -28, -11, null], "600 K": [-256, -79, -8, null], "900 K": [-326, -140, -21, null]}, "seebeck_coefficient_by_axis_microvolt_per_K": {"a": {"300 K": [-226, -89, -58, null], "600 K": [-353, -194, -114, null], "900 K": [-470, -292, -174, null]}, "c": {"300 K": [-226, -88, -53, null], "600 K": [-350, -190, -108, null], "900 K": [-462, -284, -168, null]}}, "conductivity_over_relaxation_time_1e18_per_ohm_m_s": {"300 K": [0.22, 2.0, 13, null], "600 K": [0.19, 1.7, 12, null], "900 K": [0.15, 1.5, 11, null]}, "conductivity_over_relaxation_time_by_axis_1e18_per_ohm_m_s": {"a": {"300 K": [0.23, 2.1, 14, null], "600 K": [0.2, 1.8, 13, null], "900 K": [0.16, 1.5, 12, null]}, "c": {"300 K": [0.2, 1.8, 11, null], "600 K": [0.17, 1.5, 11, null], "900 K": [0.13, 1.3, 9.7, null]}}, "undoped_seebeck_coefficient_microvolt_per_K": {"900 K": -494}, "undoped_seebeck_coefficient_with_scattering_by_density_of_states_microvolt_per_K": {"900 K": -932}, "undoped_seebeck_coefficient_by_axis_microvolt_per_K": {"a": {"900 K": -509}, "c": {"900 K": -460}}, "undoped_conductivity_over_relaxation_time_1e18_per_ohm_m_s": {"900 K": 9.4e-05}, "undoped_conductivity_over_relaxation_time_by_axis_1e18_per_ohm_m_s": {"a": {"900 K": 0.0001}, "c": {"900 K": 8.4e-05}}, "undoped_carriers_of_each_sign_per_cm3": {"900 K": 450000000000000.0}, "fermi_level_above_the_conduction_band_bottom_eV": {"300 K": [0.01, 0.12, 0.31, null], "600 K": [-0.06, 0.08, 0.29, null], "900 K": [-0.18, 0.01, 0.25, null]}, "conductivity_mass_in_electron_masses": {"300 K": [0.13, 0.14, 0.22, null], "600 K": [0.15, 0.16, 0.23, null], "900 K": [0.18, 0.19, 0.25, null]}, "seebeck_mass_in_electron_masses": {"300 K": [0.12, 0.15, 0.41, null], "600 K": [0.17, 0.21, 0.45, null], "900 K": [0.27, 0.31, 0.54, null]}, "highest_power_factor_over_relaxation_time_1e10_W_per_m_K2_s": {"300 K": 6.7, "600 K": 33, "900 K": 80}, "doping_at_that_power_factor_per_cm3": {"300 K": 4e+20, "600 K": 5e+20, "900 K": 6e+20}, "seebeck_coefficient_at_that_power_factor_microvolt_per_K": {"300 K": -41, "600 K": -86, "900 K": -124}, "with_a_coefficient_of_at_least_100_microvolt_per_K": {"highest_power_factor_over_relaxation_time_1e10_W_per_m_K2_s": {"300 K": 1.5, "600 K": 18}, "doping_at_that_power_factor_per_cm3": {"300 K": 7e+18, "600 K": 2e+20}, "seebeck_coefficient_at_that_power_factor_microvolt_per_K": {"300 K": -100, "600 K": -101}}, "gap_of_these_bands_eV": 1.73}, "ground_state": {"method": "r²SCAN", "program": "dft", "energy_above_hull_meV_per_atom": 29, "magnetic_order": "none"}, "notes_on_the_results": {"notes": ["The bands are r²SCAN's, corrected by a fit to HSE06's own levels at 64 k-points. Near the edges the fit misses a point that is left out of it by about 3 meV, on average.", "The bands have a gap of 1.73 eV, against a gap of 1.33 eV in r²SCAN with spin–orbit coupling.", "Within 0.3 eV of their bottom, the conduction bands have minima at Γ (one valley) and at R (2 valleys, 0.19 eV higher). Valleys with a barrier of under 15 meV between them count as one.", "The undoped values hang on the gap, and the coefficient above all on the assumption that electrons and holes have the same relaxation time. At 900 K they hold only for a perfect crystal, since a real one's defects can outnumber so few carriers. At 900 K the coefficient can be tens of μV/K off, since the sums count no state over 18 kT from the Fermi level. At 300 and 600 K the gap is too wide for the sums to give them.", "A null Seebeck coefficient at one doping is where the Fermi level would lie over 0.5 eV beyond the gap, which wasn't calculated.", "The highest power factor is sought among the dopings of 10¹⁷ to 10²¹ per cm³ that give the coefficient the carriers' own sign, and leave the Fermi level within 0.5 eV of the gap. At 300, 600 and 900 K it is still rising at one of those limits. At 300 and 600 K its coefficient is under 100 μV/K in size, so the carriers' own conduction of heat would leave a poor thermoelectric.", "The remaining notes are on the crystal's structure and ground state.", "Another structure of this formula, one from Alexandria in space group I-42d, lies 17 meV per atom below the crystal."], "on_the_method": {"known_error": "In our only tests with gaps over 1 eV in r²SCAN, on three oxides and TiCoSb, whose gaps reach 2.2 eV, it fell short of all 14 measured coefficients, typically by a third."}}, "run_times": {"this_property": ["r²SCAN+SOC single point with band energies, 5 runs (4 atoms, 96 k-points): from 8 s (bands at 4 k-points) to 17 s (bands at 50 k-points) on 4 vCPUs, summing to 57 s.", "r²SCAN+SOC single point with band energies, 2 runs (4 atoms, 96 k-points): 10 s (bands at 108 k-points) and 12 s (bands at 116 k-points) on 16 vCPUs (AMD EPYC).", "Gaussian-process model of a hybrid's correction to the bands, 3 runs: 1 to 2 s each on 4 vCPUs (AMD EPYC), summing to 5 s.", "HSE06+SOC single point with band energies, 2 runs (4 atoms, 72 k-points, light settings): 46 s (bands at 28 k-points) and 49 s (bands at 20 k-points) on 16 vCPUs (AMD EPYC).", "BoltzTraP2, band interpolation and Boltzmann transport (4 atoms, 12 bands, 245 irreducible k-points): 18 s on 4 vCPUs (AMD EPYC).", "BoltzTraP2, band interpolation and search for valleys (4 atoms, 12 bands, 245 irreducible k-points): 17 s on 4 vCPUs (AMD EPYC).", "Together these used 38 vCPU-minutes."]}}